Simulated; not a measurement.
{"formula": "Ca2Zn17", "space_group": "R-3m", "property": "electric field gradients and quadrupole couplings", "method": {"name": "r²SCAN", "program": "our DFT code", "known_error": "In our tests on 74 crystals, 83 quadrupole couplings of various elements lay typically 10% from the measured ones, and within 25% four times in five, though small ones can be far off."}, "notes": ["The gradients are for atoms at rest. Vzz is the tensor's principal value of largest size. A coupling is the size of eQVzz/h, for the isotope's tabulated quadrupole moment Q (Stone, IAEA, INDC(NDS)-0833, 2021). A site's number counts its element's sites in the structure's order."], "caution": "Some of these results are doubtful; see the notes after them.", "values": {"sites": {"Ca": {"Vzz_1e21_V_per_m2": 0.05, "asymmetry": 0.0, "isotope": "43Ca", "quadrupole_coupling_size_MHz": 0.049, "highest_NQR_line_MHz": 0.011}, "Zn1": {"Vzz_1e21_V_per_m2": -1.76, "asymmetry": 0.0, "Vzz_axis": "along c (towards a neighbouring Zn)", "isotope": "67Zn", "quadrupole_coupling_size_MHz": 5.18, "highest_NQR_line_MHz": 1.55}, "Zn2": {"Vzz_1e21_V_per_m2": -1.45, "asymmetry": 0.01, "Vzz_axis": "at 33° to its shortest bond (to Zn)", "isotope": "67Zn", "quadrupole_coupling_size_MHz": 4.28, "highest_NQR_line_MHz": 1.28}, "Zn3": {"Vzz_1e21_V_per_m2": 2.91, "asymmetry": 0.77, "Vzz_axis": "at right angles to c", "isotope": "67Zn", "quadrupole_coupling_size_MHz": 8.6, "highest_NQR_line_MHz": 2.36}, "Zn4": {"Vzz_1e21_V_per_m2": -1.26, "asymmetry": 0.66, "Vzz_axis": "at right angles to c", "isotope": "67Zn", "quadrupole_coupling_size_MHz": 3.73, "highest_NQR_line_MHz": 1.04}}}, "structure": {"cell": {"a": 8.934, "c": 13.03}, "sites": [["Ca", "6c", 0, 0, 0.3384], ["Zn", "6c", 0, 0, 0.0996], ["Zn", "9d", 0.5, 0, 0.5], ["Zn", "18f", 0.2956, 0, 0], ["Zn", "18h", 0.1635, 0.8365, 0.4873]], "relaxed_in": "r²SCAN", "starting_structure": "a calculated one from the Alexandria database"}, "ground_state": {"method": "r²SCAN", "program": "our DFT code", "energy_above_hull_meV_per_atom": 14, "magnetic_order": "none"}, "notes_on_the_results": {"notes": ["At Ca, a coarser mesh of k-points may change the gradient by up to a quarter, or by 0.04 × 10²¹ V/m² where it is small.", "The remaining notes are on the crystal's structure and ground state.", "An estimate puts this formula's other structure higher. It rests on a stored DFT result in VASP's r²SCAN, shifted by a fit to the scale of our DFT code's r²SCAN. Only the shift depends on a structure that a learned potential relaxed."]}, "run_times": {"this_property": ["Our DFT code, r²SCAN single point with electric field gradients, 2 runs (19 atoms): 16 s (400 k-points) and 24 s (686 k-points) on 16 vCPUs (AMD EPYC)."]}}